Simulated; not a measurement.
{"formula": "Ca4Mg3H14", "space_group": "P-62m", "property": "large polarons", "method": {"name": "r²SCAN, by Fröhlich's model and Feynman's solution of it, from the band masses, the Born charges and the vibrations at Γ", "program": "dft", "known_error": "In our tests on six simple semiconductors and halides, the electrons' coupling lay within 20% of the value that follows from measurements in five (listed by Devreese, arXiv:cond-mat/0004497) and was half of it in CuCl (whose measured phonon we took from memory), and holes, edges of d or f bands and compounds of Pb, Bi or Po weren't tested."}, "notes": ["Masses are in electron masses, at the polar phonons' energy from each band edge, and α is the Fröhlich coupling. The model leaves out short-range forces, which can trap a carrier whatever its α.", "Here k is in the reciprocal vectors of the cell that is given.", "The remaining notes are on the crystal's structure and ground state.", "The gap in r²SCAN is typically 20 to 30% too narrow, by our tests."], "values": {"electron_frohlich_coupling": 2.2, "electron_polaron_binding_meV": 252, "electron_polaron_mass_m_e": 1.9, "hole_frohlich_coupling": 2.38, "hole_polaron_binding_meV": 274, "hole_polaron_mass_m_e": 2.3, "mean_longitudinal_polar_phonon_meV": 111}, "structure": {"cell": {"a": 6.208, "c": 6.859}, "sites": [["Ca", "2c", "1/3", "2/3", 0], ["Ca", "2e", 0, 0, 0.2334], ["Mg", "3g", 0.4419, 0, 0.5], ["H", "2d", "1/3", "2/3", 0.5], ["H", "3f", 0.7372, 0, 0], ["H", "3g", 0.7691, 0, 0.5], ["H", "6i", 0.3883, 0, 0.2247]], "relaxed_in": "r²SCAN", "starting_structure": "a calculated one from the Materials Project"}, "ground_state": {"method": "r²SCAN", "program": "dft", "energy_above_hull_meV_per_atom": 1, "magnetic_order": "none"}, "notes_on_the_results": {"notes": ["ε∞ is 4.02 and ε₀ is 13.0, and 1/ε∞ − 1/ε₀, as a mean over directions, is 0.171. The longitudinal polar modes that screen most lie between 74 and 157 meV.", "Electrons, at a point near k = (0.36, 0.28, 0.5): the conductivity mass is 1.2, and α uses ⟨√m⟩² = 1.3. Summed over the polar modes, α is 2.20, and with a mean phonon of 111 meV the length √(ħ/2mω) is 5.2 Å. That is only a few atomic spacings, so the model's values are rough, and the carrier may well trap itself and hop. The polaron is bound by 252 meV, and its mass is 1.9. With the band's anisotropy, the coupling is taken to add to the polaron's mass as α = 2.43 would in a round band. By direction and band, the masses run from about 0.68 to 2.4 or more, so one mass stands for them only roughly.", "Holes, at Γ: the conductivity mass is 1.3, and α uses ⟨√m⟩² = 1.5. Summed over the polar modes, α is 2.38, and with a mean phonon of 111 meV the length √(ħ/2mω) is 4.8 Å. That is only a few atomic spacings, so the model's values are rough, and the carrier may well trap itself and hop. The polaron is bound by 274 meV, and its mass is 2.3. With the band's anisotropy, the coupling is taken to add to the polaron's mass as α = 2.79 would in a round band. By direction and band, the masses run from about 0.66 to 2.3 or more, so one mass stands for them only roughly."]}, "run_times": {"this_property": ["r²SCAN DFPT Γ-point phonons, permittivity and Born charges with their ground state (21 atoms, 4×4×4 k-mesh, further k-points of its own for the field's response): 32 s on 16 vCPUs (AMD EPYC).", "r²SCAN single point with band energies, 2 runs (21 atoms, 4×4×4 k-mesh): 7 s (bands at 42 k-points) and 10 s (bands at 197 k-points) on 16 vCPUs (AMD EPYC).", "r²SCAN single point with band energies, 3 runs (21 atoms, 4×4×4 k-mesh): from 9 s (bands at 1 k-point) to 14 s (bands at 14 k-points) on 4 vCPUs (AMD EPYC), summing to 36 s.", "Together these used 15 vCPU-minutes."]}}